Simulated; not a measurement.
{"formula": "HfMnCo2", "space_group": "Fm-3m", "property": "plasma frequency and Fermi velocity", "method": {"name": "r²SCAN", "program": "The DFT code and BoltzTraP2 26.3.1", "known_error": "In our tests on 28 metals, its plasma frequencies missed the measured ones by 13% in the median and were mostly too high, most of all in the magnets Fe and FeSn, at 1.7 and 2.6 times the measured."}, "notes": ["BoltzTraP2 interpolated the bands from 328 irreducible k-points. The sums over the Fermi surface are at 300 K, without spin–orbit coupling. The plasma frequency is Drude's, unscreened. All electrons are taken to have one mean free path λ, which isn't calculated. Correlations that make electrons heavier are left out.", "These are the figures of the magnetic order that is given, and can change much with that order.", "The remaining notes are on the crystal's structure and ground state.", "r²SCAN can give a metal moments that are too large, or that the real one lacks, and can choose the wrong order."], "structure": {"cell": {"a": 6.04}, "sites": [["Hf", "4a", 0, 0, 0], ["Mn", "4b", 0.5, 0.5, 0.5], ["Co", "8c", 0.25, 0.25, 0.25]], "relaxed_in": "r²SCAN", "starting_structure": "a calculated one from the Alexandria database"}, "values": {"plasma_frequency_eV": 4.38, "rms_fermi_velocity_1e5_m_per_s": 5.2, "resistivity_times_mean_free_path_1e-16_ohm_m2": 13.9, "spin_polarisation_of_current_percent": 69}, "ground_state": {"method": "r²SCAN", "program": "dft", "energy_above_hull_meV_per_atom": 0, "magnetic_order": "ferromagnetic"}, "notes_on_the_results": {"notes": ["The mean plasma frequency is 4.02 eV for the majority spin and 1.73 eV for the minority spin, which add in squares. In these sums the two spins have 0.31 and 0.07 states per eV and atom, with root-mean-square velocities of 5.28 and 4.81 × 10⁵ m/s. With one relaxation time, the current's spin polarisation is 69%, in favour of the majority spin."]}, "run_times": {"this_property": ["r²SCAN single point with band energies, 5 runs (4 atoms, 16×16×16 k-mesh, spin-polarised): from 18 s (bands at 56 k-points) to 23 s (bands at 320 k-points) on 4 vCPUs (AMD EPYC), summing to 1.8 min.", "BoltzTraP2, band interpolation and Boltzmann transport, 3 runs (4 atoms, 7 bands): from 13 s (56 irreducible k-points) to 14 s (328 irreducible k-points) on 4 vCPUs (Intel Xeon), summing to 40 s.", "Together these used 9.7 vCPU-minutes."]}}